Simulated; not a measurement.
{"formula": "AgCo2F6", "space_group": "P-1", "property": "relaxed structure and formation energy", "method": {"name": "r²SCAN+U (U = 2.3 eV on Co)", "program": "dft", "known_error": "On oxides and halides with a U in our tests, it missed measured formation enthalpies by 0.03 eV per atom and volumes by 1% on average. Its competing phases and elements may have used any of our builds. Put on one zero, their energies agreed within 0.13 meV per atom in nine of ten, but about one magnetic run in fifty ended in another state."}, "notes": ["A learned potential took the relaxation's first steps, and DFT finished it. No distortion of lower symmetry was looked for, except any that an order of spins or orbitals brings, so the crystal may be unstable against one.", "The hull is built from a list of measured and predicted phases of these elements, in the same method. Most of those were relaxed by a learned potential and then loosely by DFT, which in a few left the potential's cell as it was.", "The energies of the metals with a U, and of O₂, F₂ and Cl₂, each have a shift that is fitted to measured formation enthalpies.", "In our tests on fluorides of Cr and Co, the method favoured the metal's higher valence by about 0.2 eV per metal atom, which bears on the energy above the hull.", "A label such as F1 counts that element's sites, in the structure's order.", "The formation energy is relative to fcc Ag, Co's fitted energy and F₂'s fitted energy.", "Its gap is called direct or indirect in the zone of the magnetic cell, which is twice as large as the crystal's primitive cell and folds its bands.", "r²SCAN+U can choose the wrong magnetic order, or give one to a crystal that really has none."], "caution": "Some of these results are doubtful; see the notes after them.", "values": {"formation_energy_eV_per_atom": -1.99, "energy_above_hull_meV_per_atom": 38, "band_gap_eV": 0.2, "gap_is_direct": false, "least_direct_gap_eV": 0.29, "density_g_per_cm3": 4.91, "volume_Å3_per_atom": 12.78, "magnetic_order": "antiferromagnetic", "kind_of_order_is_decided_in_this_method": true, "net_moment_μB_per_formula_unit": 0.0, "dimensions_of_bonding": 3, "is_polar": false, "nearest_neighbours_Å": {"Co–F": 1.98, "Ag–F": 2.18}, "neighbours": {"Ag": "6 F (2 at 2.18, 2 at 2.21 and 2 at 2.46 Å) [AgF₆ octahedron, uneven bonds]", "Co": "6 F at 1.98 to 2.07 Å [CoF₆ octahedron, angles 81 to 97°]", "F1": "2 Co at 2.01 and 2.07 Å and 1 Ag at 2.18 Å", "F2": "2 Co at 2.02 and 2.05 Å and 1 Ag at 2.21 Å", "F3": "2 Co at 1.98 and 2.00 Å (98° apart) and 1 Ag at 2.46 Å"}, "shortest_distances_of_other_pairs_Å": {"Co–Co": 3.01, "Ag–Co": 3.77}, "lowest_mixture_of_other_formulas": [{"formula": "AgCoF4", "space_group": "P2_1/c", "share_of_atoms": 0.667, "formation_energy_eV_per_atom": -1.86, "structure_is_by_analogy": true}, {"formula": "CoF2", "space_group": "P4_2/mnm", "share_of_atoms": 0.333, "formation_energy_eV_per_atom": -2.363, "structure_is_from": "the Materials Project"}], "energy_above_that_mixture_meV_per_atom": 38}, "structure": {"cell": {"a": 4.713, "b": 5.225, "c": 5.282, "alpha": 117.65, "beta": 92.86, "gamma": 90.95}, "sites": [["Ag", "1a", 0, 0, 0], ["Co", "2i", 0.4985, 0.6647, 0.3298], ["F", "2i", 0.2708, 0.9916, 0.3416], ["F", "2i", 0.275, 0.3387, 0.9862], ["F", "2i", 0.2795, 0.6357, 0.6308]], "relaxed_in": "r²SCAN+U (U = 2.3 eV on Co)", "before_relaxation": {"source": "a calculated one from the Alexandria database", "space_group": "P-31m", "cell": {"a": 5.351, "c": 4.869}, "sites": [["Ag", "1a", 0, 0, 0], ["Co", "2d", "1/3", "2/3", 0.5], ["F", "6k", 0.3641, 0, 0.2775]]}}, "notes_on_the_results": {"notes": ["The crystal's relaxation began in space group P-31m with 9 atoms in the primitive cell, and didn't keep that symmetry.", "Through its 6 F, Ag shares corners with 12 Co. Through its 6 F, Co shares edges with 3 Co, and corners with 6 Ag.", "Another structure of this formula, one from Alexandria in space group Cm, is level with the crystal, and has nearly the same volume.", "Occupations of the d shells' natural orbitals, out of 1 for each spin, with U = 2.3 eV on Co: Co, majority 1.00 × 3, 0.99, 0.98 and minority 1.00, 0.92, 0.11, 0.09, 0.03.", "The electrons with a U may settle in several states, and this is the lowest that a search found in this cell.", "The crystal has moments on Ag, which has no U, and in our tests on such compounds so narrow a gap in r²SCAN+U was typically a seventh of HSE06's."]}, "run_times": {"relaxation_and_ground_state": ["The learned potential PET-OMat, first guess at the structure, which DFT may not use (9 atoms): 9 s on 4 vCPUs (AMD EPYC).", "r²SCAN+U single point, 3 runs (9 atoms, spin-polarised): from 20 s (96 k-points) to 1.8 min (240 k-points, light settings) on 4 vCPUs (AMD EPYC), summing to 2.8 min.", "r²SCAN+U search for the lowest filling of the orbitals, 3 runs (spin-polarised, light settings): from 28 s (18 atoms, 12 k-points) to 2.5 min (9 atoms, 3×3×3 k-mesh) on 4 vCPUs (AMD EPYC), summing to 4.9 min.", "r²SCAN+U single point, 15 runs: from 12 s (18 atoms, 24 k-points, spin-polarised, light settings) to 46 s (9 atoms, 256 k-points, spin-polarised, light settings) on 4 vCPUs (AMD EPYC), summing to 6.2 min.", "r²SCAN+U single point, 21 runs (spin-polarised): from 11 s (9 atoms, 288 k-points, light settings) to 2.5 min (36 atoms, 192 k-points) on 16 vCPUs, summing to 15 min.", "r²SCAN+U relaxation, 9 runs (spin-polarised): from 31 s (9 atoms, 320 k-points, 9 steps) to 3.4 min (36 atoms, 96 k-points, 7 steps) on 16 vCPUs, summing to 15 min.", "r²SCAN+U single point with band energies, 2 runs (18 atoms, 384 k-points, spin-polarised): 46 s (bands at 68 k-points) and 65 s (bands at 306 k-points) on 16 vCPUs (AMD EPYC).", "Together these used 9.6 vCPU-hours."]}}